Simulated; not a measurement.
{"material": "amorphous La₅₀Hf₂₈Nb₂₂ oxide", "nominal_atomic_percent": {"Hf": 9.79, "La": 17.48, "Nb": 7.69, "O": 65.03}, "how_its_cells_were_made": "The learned potential PET-MAD-S 1.6 cooled 6 melts of about 102 atoms (starting temperature 4000 to 4500 K) at 88 to 300 K/ps, with its pressure corrected to DFT's, to 45% of their starting temperature, and then to 300 K in a few ps. VASP, in r²SCAN+rVV10 without spin, then relaxed each glass's atoms and volume at 0 K. Springs kept the hot anions from pairing. So fast a quench leaves more disorder than a real glass has, and the composition may really crystallise or unmix.", "cell": "Number 6 of 6. One cell's values scatter about the glass's.", "atoms_in_the_cell": {"Hf": 10, "La": 18, "Nb": 8, "O": 67}, "structure": {"method": "A learned potential's quench, last relaxed in r²SCAN+rVV10 by our DFT code.", "cubic_cell_side_angstrom": 11.535, "positions_angstrom": {"Hf": [[2.13, 4.94, 8.89], [5.78, 3.89, 8.22], [2.28, 7.57, 11.33], [5.1, 0.36, 9.35], [1.01, 7.88, 8.27], [5.21, 0.15, 3.28], [10.51, 10.19, 3.73], [11.31, 7.15, 2.15], [11.19, 1.74, 4.15], [3.9, 1.62, 1.08]], "La": [[9.09, 4.24, 2.71], [5.33, 9.2, 0.72], [4.95, 5.68, 2.14], [1.57, 4.13, 2.31], [10.21, 9.86, 7.27], [8.07, 6.78, 0.14], [8.24, 0.27, 1.61], [2.36, 10.62, 6.39], [7.29, 11.19, 6.03], [4.89, 7.47, 8.44], [8.65, 6.38, 7.83], [10.56, 9.75, 11.22], [0.01, 2.03, 11.49], [8.5, 1.29, 9.4], [7.81, 8.1, 3.65], [2.07, 10.11, 2.33], [3.66, 2.69, 5.07], [0.53, 4.86, 5.67]], "Nb": [[2.17, 10.92, 10.26], [7.45, 9.48, 9.37], [0.83, 1.73, 7.76], [6.63, 3.07, 0.29], [4.46, 8.57, 4.64], [11.04, 5.48, 10.84], [6.41, 5.35, 5.33], [9.47, 2.95, 6.74]], "O": [[0.77, 4.08, 10.21], [6.8, 3.66, 10.03], [3.71, 0.63, 10.83], [7.93, 9.32, 11.27], [7.86, 8.88, 7.59], [0.27, 0.02, 7.23], [9.19, 9.6, 5.08], [9.45, 5.39, 9.93], [8.06, 6.27, 5.41], [11.53, 5.59, 3.46], [0.79, 8.95, 6.64], [4.13, 4.98, 8.89], [3.37, 10.9, 8.63], [0.9, 8.61, 0.97], [1.0, 6.52, 9.97], [5.11, 2.03, 8.31], [10.48, 2.4, 8.52], [0.22, 8.6, 3.49], [3.72, 10.38, 4.37], [2.87, 7.78, 9.28], [7.04, 4.81, 1.04], [4.75, 3.44, 0.69], [6.47, 1.13, 10.78], [8.33, 2.58, 0.97], [1.29, 1.12, 9.53], [6.55, 7.51, 1.8], [7.79, 3.53, 7.49], [1.69, 3.58, 7.59], [8.9, 1.04, 6.91], [3.61, 1.5, 3.1], [0.61, 11.42, 4.01], [10.61, 4.5, 0.8], [11.07, 2.52, 2.38], [1.01, 11.29, 0.26], [5.31, 3.96, 6.17], [0.88, 9.67, 9.5], [11.33, 2.36, 6.16], [6.63, 10.36, 2.66], [10.55, 7.79, 8.4], [9.17, 10.46, 9.27], [7.09, 7.49, 9.61], [2.39, 1.35, 6.67], [10.43, 7.21, 0.11], [4.11, 11.05, 1.64], [4.1, 7.03, 0.27], [3.76, 8.21, 2.9], [3.69, 8.34, 6.32], [1.61, 6.16, 7.38], [5.56, 9.71, 9.83], [9.28, 6.69, 2.41], [9.76, 0.49, 11.31], [2.1, 2.36, 0.88], [10.19, 4.76, 6.96], [5.65, 0.88, 5.07], [6.03, 1.49, 1.9], [6.14, 9.25, 5.06], [6.79, 4.43, 3.79], [5.43, 6.73, 4.49], [1.32, 3.03, 4.36], [6.84, 11.27, 8.38], [3.51, 4.58, 3.53], [9.54, 0.48, 3.67], [3.01, 9.54, 11.35], [9.51, 3.09, 4.78], [6.32, 5.86, 7.42], [9.69, 9.75, 2.01], [1.29, 6.13, 1.01]]}}, "density": {"method": "The volume that VASP's r²SCAN+rVV10 gave after the learned potential's quench.", "known_error": "It was 4% from the measured density (root mean square) in 45 oxide glasses and dense films.", "g_per_cm3": 6.6}, "thermal_conductivity": {"method": "Calculated by the harmonic theory of Allen and Feldman, in r²SCAN+rVV10 without spin, by our plane-wave PAW DFT code. That relaxed the cell's atoms again at its volume, to 0.003 eV/Å, and found its force constants by perturbation theory, at 500 eV and Γ. They were interpolated to 4×4×4 wavevectors, with the long-ranged forces of the Born charges. A mode's diffusivity sums its couplings to the others by the heat flux, and we gave that sum's delta function a Gaussian's standard deviation of 0.93 meV, which is four spacings of the lower half of the modes. The modes have Bose–Einstein statistics, and the structure is frozen at every temperature. Anharmonicity, the long free paths of sound waves, any electrons' heat and a film's interfaces are left out.", "known_error": "It usually reads low, and it failed its check on films. For about 55 bulk oxide glasses at room temperature, it gave a median 0.8 of the measured value, and 0.65 to 1.1 for eight in ten. About a quarter of those were measured as diffusivities, which we multiplied by our own heat capacities. For 19 oxide and nitride films the median was 0.8 too, but that range was 0.5 to 1.6, and it predicted the changes between one laboratory's films no better than assuming none. In–Zn and In–Ga–Zn oxides read 0.45 to 0.75, and no oxide of Hf or Zr could be checked. Other temperatures are nearly unchecked, and the cold values can be much lower still, as Si₃N₄'s was at 100 K.", "at_300_k_w_per_m_k": 0.716, "along_x_y_and_z_at_300_k_w_per_m_k": [0.737, 0.722, 0.689], "by_temperature_w_per_m_k": {"100 K": 0.385, "150 K": 0.513, "200 K": 0.606, "250 K": 0.67, "300 K": 0.716, "400 K": 0.771, "500 K": 0.802, "600 K": 0.82}}, "dielectric_response": {"method": "Perturbation theory in r²SCAN+rVV10 by our DFT code, on a shifted 2×2×2 mesh, with the ions' part from the harmonic modes at Γ. One soft mode can dominate that part in a cell.", "known_error": "These weren't themselves checked against measurements. In 356 oxide cells both constants were a median 2% above those of a method in VASP, whose static constant erred by about 25% against measured oxides. That one was 1.6 to 1.8 times too high for five of nine films with much La or Zr, and only 0.4 to 0.6 of the four highest measured constants, those of Nb₂O₅, SrTa₂O₆, LaLuO₃ and a bismuth borate.", "electronic_dielectric_constant": 4.28, "static_dielectric_constant": 21.5, "mean_born_charges_e": {"Hf": 4.78, "La": 4.24, "Nb": 5.66, "O": -2.53}}, "notes_on_the_results": {"remarks": ["1 of the 6 melts showed Bragg peaks at first, and ended amorphous only when cooled again, faster."]}, "run_times": ["r²SCAN+rVV10 relaxation, perturbation theory with a field and Allen–Feldman sums in our DFT code (103 atoms): 802 s on 16 vCPUs (AMD EPYC)."]}